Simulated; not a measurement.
{"material": "amorphous Y₀.₉La₀.₁O₀.₉₁N₀.₃₉ on monolayer MoS₂", "family": "amorphous insulators on monolayer channels", "design": {"channel": "MoS2", "host": "Y", "guest": "La", "share": 0.1, "nitrogen": 0.3}, "what": "one periodic stack of amorphous Y₀.₉La₀.₁O₀.₉₁N₀.₃₉ and monolayer MoS₂, with two interfaces", "formula": "La5Mo12Y43H8N20O46S24", "method": "A stack is periodic, with one perfect trigonal prismatic sheet of 12 formula units between the two faces of a film of the insulator. The film was melted and quenched alone by the learned potential PET-MAD, with every mass set to 25 u, and four hydrogens on each face, which extra anions balance (two H₂O in an oxide). Restraints kept it within 21 Å, the anions apart, and each hydrogen on an anion near its face. That potential, with D3's dispersion, laid the sheet on the film and set the stack's height. Then r²SCAN+rVV10 relaxed its atoms for up to about eight steps at Γ, and r²SCAN at one other k-point lined up the sheet and the film's middle by the potentials at their atoms. The insulator's edges are medians over 6 cells of the glass alone, which PET-MAD quenched and r²SCAN relaxed. They are from PBE0 with 1/ε∞ of exact exchange, in one snapshot of PET-MAD's zero-point and 300 K vibrations. The sheet is cut from the 2H crystal, as r²SCAN+rVV10 relaxes that. Its edges are the free sheet's in HSE06, each moved as spin–orbit coupling moves r²SCAN's. The code is our DFT code, but for the crystal, the spin–orbit shifts and the glass's ε∞, which are VASP's.", "check_against_measurements": {"summary": "This method failed its check, against 20 barriers for holes by photoemission on MoS₂ and WS₂ of one or more layers. A change of insulator was 1.31 eV off (root mean square), where 0.5 was allowed and predicting no change gives 1.28. The values were 1.0 eV off, and the worst, one each of TiO₂ and ZnO, 2.5 eV. Three changes of channel on silica were 0.95 eV off, against 0.57. Six conduction edges by internal photoemission were from 0.4 eV too low to 1.4 eV too high. These figures are from before hydrogen was tethered to the anions in the melt. The channel's gap, which the barrier for electrons subtracts, is unchecked, as are the density, the permittivity and the bonds.", "properties": {}}, "caveats": ["The barriers rest on the dipoles of the film's faces, which the potential and the assumed amount of hydrogen set, and the standard errors leave that out. The potential feels no long-range field, and nothing keeps a film unpolarised. So a stack's barriers are for the film's middle, between faces whose own can differ by 2 eV. An insulator that is grown on a sheet may meet it quite differently, and its screening of the sheet's gap isn't included.", "A stack has a gap if r²SCAN gives it over 0.3 eV at its one k-point. The others are averaged in, and the mean is unsound if they are the majority.", "By our own rule, a cell is partly crystallised if its cations' strongest Bragg peak is over half a perfect crystal's. Glassy ones have 0.15 to 0.4 of it, and some lie between.", "The hybrid's gaps of these glasses can miss those of real films by about 2 eV either way. Silica's is 9.9 eV against a measured 8.9 (Afanas'ev and Stesmans, 2000).", "The quick quench leaves defects in some films, such as molecules of water, or silicon with under four anions."], "this_stack": {"electron_barrier_ev": null, "hole_barrier_ev": null, "r2scan_gap_at_one_k_point_ev": 0.031}, "mean_of_all_stacks": {"electron_barrier_ev": null, "hole_barrier_ev": null, "percent_with_a_gap": 0.0}, "partly_crystallised": false, "strongest_bragg_peak_of_the_cations": 0.464, "closest_pair_across_without_hydrogen": {"atoms": "S–O", "angstrom": 2.85}, "hydrogens_on_no_anion": 0, "oxygens_with_two_or_more_hydrogens": 0, "quench_ps": 14.1, "structure_from_learned_potential": {"lattice_angstrom": [[11.0, 0.0, 0.0], [-5.5, 9.526, 0.0], [0.0, 0.0, 26.129]], "sites_fractional": [["Mo", 0.1574, 0.6502, 0.0606], ["S", 0.8255, 0.3194, 0.0033], ["S", 0.8269, 0.3208, 0.1219], ["Mo", 0.3242, 0.9847, 0.0619], ["S", 0.9911, 0.6514, 0.0028], ["S", 0.9933, 0.6516, 0.1216], ["Mo", 0.1583, 0.1507, 0.0625], ["S", 0.8239, 0.8191, 0.004], ["S", 0.8244, 0.8175, 0.1233], ["Mo", 0.3251, 0.4834, 0.0606], ["S", 0.9903, 0.1496, 0.0034], ["S", 0.9926, 0.1529, 0.1225], ["Mo", 0.4878, 0.8146, 0.062], ["S", 0.1576, 0.4826, 0.0011], ["S", 0.1616, 0.4857, 0.1194], ["Mo", 0.4917, 0.3179, 0.0627], ["S", 0.1577, 0.9846, 0.0027], ["S", 0.1591, 0.9851, 0.122], ["Mo", 0.6583, 0.6521, 0.0631], ["S", 0.3249, 0.3156, 0.0023], ["S", 0.3241, 0.3188, 0.1217], ["Mo", 0.8257, 0.9832, 0.064], ["S", 0.4923, 0.651, 0.0022], ["S", 0.4872, 0.649, 0.1213], ["Mo", 0.6583, 0.1525, 0.0633], ["S", 0.3245, 0.8184, 0.0018], ["S", 0.3208, 0.815, 0.1196], ["Mo", 0.8257, 0.4865, 0.0625], ["S", 0.4929, 0.152, 0.0028], ["S", 0.491, 0.1506, 0.1227], ["Mo", 0.991, 0.8181, 0.0626], ["S", 0.6584, 0.4859, 0.0034], ["S", 0.6592, 0.4856, 0.1225], ["Mo", 0.9924, 0.3185, 0.0622], ["S", 0.6578, 0.9824, 0.0049], ["S", 0.6551, 0.9819, 0.1216], ["Y", 0.534, 0.9882, 0.574], ["N", 0.5202, 0.3154, 0.7193], ["O", 0.7901, 0.792, 0.5374], ["Y", 0.898, 0.3759, 0.5805], ["Y", 0.6723, 0.5619, 0.2754], ["Y", 0.1197, 0.3947, 0.6759], ["La", 0.8086, 0.8095, 0.4379], ["O", 0.4554, 0.1302, 0.3239], ["Y", 0.9506, 0.2504, 0.7846], ["Y", 0.9074, 0.923, 0.7057], ["N", 0.7548, 0.6701, 0.6841], ["Y", 0.1851, 0.9566, 0.6322], ["O", 0.1253, 0.8284, 0.3224], ["O", 0.2074, 0.6685, 0.49], ["N", 0.9799, 0.9397, 0.6237], ["O", 0.6989, 0.915, 0.7018], ["Y", 0.5555, 0.3495, 0.6347], ["O", 0.2896, 0.5151, 0.4245], ["Y", 0.8329, 0.4044, 0.3913], ["N", 0.8041, 0.5065, 0.7813], ["N", 0.7762, 0.4592, 0.3124], ["Y", 0.8342, 0.0996, 0.3553], ["O", 0.5941, 0.0682, 0.8503], ["O", 0.5707, 0.1287, 0.6407], ["Y", 0.5326, 0.6955, 0.6703], ["Y", 0.8545, 0.6996, 0.6075], ["N", 0.3994, 0.8503, 0.7559], ["Y", 0.0019, 0.5959, 0.2922], ["N", 0.8464, 0.0484, 0.8339], ["Y", 0.6426, 0.5493, 0.7556], ["N", 0.0985, 0.5126, 0.2343], ["N", 0.7921, 0.1251, 0.5741], ["Y", 0.3684, 0.8961, 0.3148], ["N", 0.6129, 0.9506, 0.3208], ["N", 0.9034, 0.3674, 0.664], ["O", 0.0539, 0.5672, 0.3753], ["Y", 0.5524, 0.7257, 0.3341], ["O", 0.0104, 0.8874, 0.7787], ["O", 0.565, 0.6981, 0.2493], ["O", 0.7449, 0.4625, 0.5803], ["N", 0.421, 0.8719, 0.2317], ["O", 0.8977, 0.7081, 0.2429], ["Y", 0.6268, 0.266, 0.8068], ["O", 0.0829, 0.4887, 0.7469], ["O", 0.7002, 0.1679, 0.4024], ["Y", 0.1066, 0.1371, 0.4334], ["Y", 0.713, 0.45, 0.4968], ["Y", 0.5684, 0.6995, 0.5439], ["O", 0.1543, 0.6964, 0.8283], ["O", 0.3872, 0.1106, 0.7974], ["Y", 0.316, 0.3824, 0.5667], ["Y", 0.2238, 0.6893, 0.5795], ["Y", 0.9607, 0.8921, 0.3034], ["Y", 0.9345, 0.0365, 0.556], ["O", 0.8634, 0.6322, 0.4484], ["O", 0.561, 0.882, 0.5009], ["Y", 0.463, 0.4595, 0.4208], ["Y", 0.7461, 0.1338, 0.483], ["O", 0.3241, 0.6614, 0.3156], ["O", 0.8928, 0.0313, 0.2705], ["Y", 0.4052, 0.7544, 0.4447], ["N", 0.0034, 0.179, 0.7105], ["Y", 0.6672, 0.9449, 0.2383], ["N", 0.8737, 0.3737, 0.4891], ["O", 0.1755, 0.341, 0.8174], ["O", 0.358, 0.899, 0.405], ["O", 0.8531, 0.331, 0.8509], ["N", 0.9136, 0.3037, 0.3179], ["O", 0.3048, 0.9261, 0.5668], ["O", 0.9637, 0.9866, 0.3766], ["O", 0.8775, 0.0343, 0.4715], ["O", 0.0278, 0.2809, 0.4119], ["O", 0.5236, 0.3332, 0.2449], ["Y", 0.3561, 0.27, 0.3114], ["Y", 0.7817, 0.135, 0.669], ["Y", 0.4708, 0.0716, 0.7141], ["O", 0.4993, 0.4873, 0.5048], ["O", 0.5296, 0.145, 0.4985], ["La", 0.2942, 0.6168, 0.787], ["Y", 0.6719, 0.2397, 0.2827], ["O", 0.5178, 0.5394, 0.6091], ["Y", 0.626, 0.9396, 0.7851], ["Y", 0.8542, 0.8508, 0.8343], ["N", 0.3379, 0.2067, 0.5973], ["N", 0.8719, 0.6989, 0.8945], ["Y", 0.9853, 0.2619, 0.2455], ["La", 0.1068, 0.7673, 0.4266], ["O", 0.1345, 0.9671, 0.4707], ["Y", 0.1058, 0.4268, 0.4821], ["N", 0.4577, 0.769, 0.6029], ["Y", 0.3408, 0.6426, 0.2309], ["O", 0.4859, 0.4832, 0.3336], ["O", 0.1833, 0.3018, 0.2928], ["La", 0.3015, 0.2409, 0.755], ["Y", 0.9387, 0.5533, 0.7058], ["La", 0.7694, 0.1303, 0.8994], ["O", 0.496, 0.3949, 0.8211], ["O", 0.6947, 0.1537, 0.7496], ["O", 0.1678, 0.2381, 0.5088], ["Y", 0.3175, 0.0976, 0.523], ["O", 0.5722, 0.7038, 0.4198], ["O", 0.758, 0.1705, 0.2237], ["O", 0.7638, 0.7372, 0.3337], ["N", 0.0573, 0.6996, 0.6309], ["O", 0.3547, 0.5187, 0.7141], ["N", 0.1417, 0.4457, 0.578], ["O", 0.2458, 0.0111, 0.7101], ["O", 0.6149, 0.3737, 0.4216], ["Y", 0.2231, 0.8955, 0.7876], ["Y", 0.9392, 0.5578, 0.8465], ["Y", 0.4879, 0.1433, 0.4092], ["Y", 0.1529, 0.4376, 0.3515], ["O", 0.3223, 0.2305, 0.3976], ["O", 0.6512, 0.7431, 0.7973], ["H", 0.9191, 0.7236, 0.2068], ["H", 0.3906, 0.9152, 0.2036], ["H", 0.0589, 0.5228, 0.2], ["H", 0.4967, 0.3139, 0.2094], ["H", 0.9433, 0.7484, 0.923], ["H", 0.4754, 0.4148, 0.8548], ["H", 0.1765, 0.3103, 0.8518], ["H", 0.7802, 0.6413, 0.9142]]}, "structure_after_r2scan": {"lattice_angstrom": [[11.0, 0.0, 0.0], [-5.5, 9.526, 0.0], [0.0, 0.0, 26.129]], "sites_fractional": [["Mo", 0.1028, 0.6026, 0.0617], ["S", 0.7675, 0.2734, 0.0022], ["S", 0.7698, 0.2733, 0.1207], ["Mo", 0.27, 0.9371, 0.0626], ["S", 0.9374, 0.6048, 0.0032], ["S", 0.9367, 0.604, 0.1216], ["Mo", 0.1038, 0.104, 0.0622], ["S", 0.769, 0.7714, 0.0033], ["S", 0.7698, 0.7717, 0.1225], ["Mo", 0.2679, 0.4359, 0.0612], ["S", 0.937, 0.1026, 0.0025], ["S", 0.9371, 0.1064, 0.1217], ["Mo", 0.4352, 0.7707, 0.0622], ["S", 0.1023, 0.4369, 0.0011], ["S", 0.1004, 0.433, 0.12], ["Mo", 0.4362, 0.2709, 0.0621], ["S", 0.1039, 0.9372, 0.0029], ["S", 0.1035, 0.938, 0.1222], ["Mo", 0.6025, 0.6058, 0.0627], ["S", 0.2698, 0.2698, 0.0022], ["S", 0.2696, 0.2712, 0.1217], ["Mo", 0.7701, 0.9379, 0.0624], ["S", 0.436, 0.6046, 0.0026], ["S", 0.4325, 0.6025, 0.1218], ["Mo", 0.6027, 0.1058, 0.0621], ["S", 0.2693, 0.7708, 0.0026], ["S", 0.2678, 0.768, 0.1218], ["Mo", 0.7692, 0.4392, 0.0618], ["S", 0.4352, 0.1038, 0.0027], ["S", 0.4368, 0.1051, 0.1221], ["Mo", 0.9365, 0.7718, 0.0625], ["S", 0.6021, 0.4396, 0.0026], ["S", 0.6031, 0.4386, 0.1215], ["Mo", 0.9345, 0.2704, 0.0607], ["S", 0.6029, 0.9378, 0.0028], ["S", 0.6035, 0.9387, 0.1214], ["Y", 0.5481, 0.0028, 0.5729], ["N", 0.5324, 0.3237, 0.7188], ["O", 0.8088, 0.805, 0.5391], ["Y", 0.9124, 0.3866, 0.5796], ["Y", 0.6902, 0.5797, 0.2791], ["Y", 0.1327, 0.4054, 0.6757], ["La", 0.8239, 0.8264, 0.4382], ["O", 0.4775, 0.1485, 0.3226], ["Y", 0.9616, 0.2579, 0.785], ["Y", 0.9182, 0.9269, 0.7071], ["N", 0.7927, 0.6769, 0.6891], ["Y", 0.2031, 0.9745, 0.6315], ["O", 0.1418, 0.8438, 0.3239], ["O", 0.229, 0.6896, 0.4894], ["N", 0.9929, 0.9464, 0.6266], ["O", 0.7105, 0.9214, 0.7002], ["Y", 0.569, 0.3546, 0.6345], ["O", 0.3094, 0.5447, 0.4214], ["Y", 0.8481, 0.4279, 0.3941], ["N", 0.8148, 0.5093, 0.7839], ["N", 0.7942, 0.4775, 0.3144], ["Y", 0.8562, 0.122, 0.3551], ["O", 0.6017, 0.065, 0.85], ["O", 0.5813, 0.1427, 0.6402], ["Y", 0.5318, 0.7093, 0.6708], ["Y", 0.8682, 0.7055, 0.6096], ["N", 0.4113, 0.8522, 0.7534], ["Y", 0.0201, 0.6109, 0.2934], ["N", 0.8579, 0.0514, 0.8333], ["Y", 0.6566, 0.555, 0.7551], ["N", 0.1155, 0.5321, 0.2311], ["N", 0.8049, 0.1368, 0.5757], ["Y", 0.3881, 0.9157, 0.3147], ["N", 0.6304, 0.9664, 0.3209], ["N", 0.9169, 0.3818, 0.6639], ["O", 0.0696, 0.5826, 0.3762], ["Y", 0.565, 0.737, 0.3365], ["O", 0.0277, 0.8983, 0.7798], ["O", 0.5804, 0.7126, 0.2504], ["O", 0.7592, 0.473, 0.5813], ["N", 0.4358, 0.8858, 0.2294], ["O", 0.9148, 0.7237, 0.2447], ["Y", 0.6391, 0.2713, 0.8078], ["O", 0.0885, 0.49, 0.7485], ["O", 0.7216, 0.19, 0.4018], ["Y", 0.1267, 0.1542, 0.4333], ["Y", 0.7341, 0.4794, 0.498], ["Y", 0.5885, 0.7177, 0.5456], ["O", 0.1645, 0.7034, 0.828], ["O", 0.4031, 0.1161, 0.797], ["Y", 0.3402, 0.4046, 0.5664], ["Y", 0.2388, 0.7025, 0.5782], ["Y", 0.9778, 0.9091, 0.3045], ["Y", 0.9353, 0.0346, 0.5595], ["O", 0.8841, 0.6519, 0.4464], ["O", 0.589, 0.901, 0.5012], ["Y", 0.4627, 0.4646, 0.4267], ["Y", 0.7662, 0.1514, 0.483], ["O", 0.3386, 0.68, 0.3152], ["O", 0.9125, 0.0491, 0.2703], ["Y", 0.4276, 0.7776, 0.4454], ["N", 0.0095, 0.1894, 0.7093], ["Y", 0.6847, 0.9587, 0.24], ["N", 0.8916, 0.391, 0.49], ["O", 0.1873, 0.3478, 0.8171], ["O", 0.3789, 0.9189, 0.404], ["O", 0.8598, 0.3299, 0.8536], ["N", 0.9333, 0.3244, 0.3156], ["O", 0.3181, 0.9394, 0.5667], ["O", 0.9799, 0.0048, 0.3767], ["O", 0.9087, 0.0597, 0.4757], ["O", 0.0464, 0.297, 0.4106], ["O", 0.5456, 0.3539, 0.2455], ["Y", 0.3761, 0.2896, 0.3112], ["Y", 0.7939, 0.1449, 0.6689], ["Y", 0.4844, 0.0803, 0.7141], ["O", 0.5389, 0.5189, 0.5067], ["O", 0.5445, 0.1497, 0.498], ["La", 0.303, 0.6196, 0.7869], ["Y", 0.6946, 0.2583, 0.2838], ["O", 0.5388, 0.5602, 0.6118], ["Y", 0.6367, 0.9431, 0.7839], ["Y", 0.8671, 0.8544, 0.8332], ["N", 0.346, 0.2188, 0.5961], ["N", 0.8851, 0.7044, 0.8942], ["Y", 0.0046, 0.2803, 0.2448], ["La", 0.1282, 0.7882, 0.4252], ["O", 0.1503, 0.9867, 0.4726], ["Y", 0.1295, 0.4495, 0.4798], ["N", 0.4677, 0.7827, 0.6025], ["Y", 0.3567, 0.6582, 0.233], ["O", 0.502, 0.4997, 0.3367], ["O", 0.2065, 0.3275, 0.2899], ["La", 0.3159, 0.2486, 0.7551], ["Y", 0.9508, 0.5678, 0.7078], ["La", 0.7753, 0.1243, 0.8988], ["O", 0.508, 0.4009, 0.821], ["O", 0.7066, 0.1601, 0.75], ["O", 0.2537, 0.3105, 0.4919], ["Y", 0.3369, 0.1122, 0.5216], ["O", 0.5889, 0.7177, 0.4214], ["O", 0.7747, 0.1841, 0.2228], ["O", 0.7792, 0.7574, 0.3351], ["N", 0.0721, 0.7071, 0.6313], ["O", 0.3584, 0.5244, 0.7128], ["N", 0.1571, 0.456, 0.575], ["O", 0.2597, 0.0196, 0.71], ["O", 0.6275, 0.3896, 0.4254], ["Y", 0.2373, 0.9013, 0.7865], ["Y", 0.9519, 0.5594, 0.8475], ["Y", 0.5076, 0.1621, 0.4086], ["Y", 0.171, 0.4561, 0.3511], ["O", 0.3383, 0.24, 0.394], ["O", 0.6659, 0.7497, 0.7951], ["H", 0.9366, 0.74, 0.2088], ["H", 0.4054, 0.9359, 0.204], ["H", 0.081, 0.557, 0.1984], ["H", 0.5239, 0.3431, 0.2095], ["H", 0.9539, 0.7537, 0.9234], ["H", 0.4896, 0.4291, 0.8535], ["H", 0.1921, 0.3169, 0.8512], ["H", 0.7907, 0.6464, 0.9121]]}, "definitions": "The barrier for holes is the channel's valence edge less the insulator's, and that for electrons is the insulator's conduction edge less the channel's. By our own rule, the glass's valence edge passes over one filled level for every 20 anions, which in oxides usually puts it 0.2 to 0.7 eV under the highest, and with nitrogen can put it further. Its conduction edge passes over up to as many empty levels that are spread over fewer than ten atoms.", "notes_on_the_results": {"why_null": "Most of this design's stacks have no gap, so charge can cross their interfaces and pin the line-up. The mean barriers are left null, as are those of each stack with no gap."}, "run_times": ["r²SCAN and HSE06 on the channel in our DFT code, 2 runs (3 to 12 atoms): 8 to 30 s each on 16 vCPUs (AMD EPYC, Intel Xeon).", "melt, quench and vibrations of the glass with PET-MAD, 6 runs (99 atoms): 1,767 to 1,987 s each on 4 vCPUs (AMD EPYC).", "r²SCAN relaxation of the glass in our DFT code, 6 runs (99 atoms): 132 to 660 s each on 16 vCPUs (AMD EPYC, Intel Xeon).", "levels of the glass in our DFT code, once with HSE06 and twice with dielectric-dependent PBE0, 6 runs (99 atoms): 228 to 455 s each on 16 vCPUs (AMD EPYC).", "melt and quench of the film with PET-MAD, 16 runs (122 atoms): 691 to 2,136 s each on 4 vCPUs (AMD EPYC, Intel Xeon).", "relaxation of the sheet on the film with PET-MAD and D3, 16 runs (158 atoms): 229 to 1,014 s each on 4 vCPUs (AMD EPYC, Intel Xeon).", "r²SCAN+rVV10 relaxation of the stack in our DFT code, 16 runs (158 atoms): 66 to 253 s each on 16 vCPUs (AMD EPYC, Intel Xeon)."]}